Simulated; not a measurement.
{"formula": "V3Rh4Ga", "space_group": "P2_1", "property": "relaxed structure and formation energy", "method": {"name": "r²SCAN", "program": "dft", "known_error": "On magnetic metals in our tests, it missed measured formation enthalpies by 0.08 eV per atom and volumes by 2% on average. Its competing phases and elements may have used any of our builds. Put on one zero, their energies agreed within 0.13 meV per atom in nine of ten, but about one magnetic run in fifty ended in another state."}, "notes": ["A learned potential took the relaxation's first steps, and DFT finished it. No distortion of lower symmetry was looked for, except any that an order of spins or orbitals brings, so the crystal may be unstable against one.", "The hull is built from a list of measured and predicted phases of these elements, in the same method. Most of those were relaxed by a learned potential and then loosely by DFT, which in a few left the potential's cell as it was.", "In our tests the cohesive energies of 22 transition metals missed by 0.4 eV per atom on average, and a compound carries its elements' errors in proportion.", "The states at the Fermi level are averaged over about 0.1 eV.", "A label such as V1 counts that element's sites, in the structure's order.", "The formation energy is relative to bcc V, fcc Rh and α-Ga.", "Our list of phases has no other structure of this formula, so none was compared.", "r²SCAN can give a metal moments that are too large, or that the real one lacks, and can choose the wrong order."], "structure": {"cell": {"a": 4.457, "b": 8.758, "c": 5.576, "beta": 90.13}, "sites": [["V", "2a", 0.0576, 0, 0.0045], ["V", "2a", 0.0619, 0.9982, 0.497], ["V", "2a", 0.4296, 0.7754, 0.4998], ["Rh", "2a", 0.0792, 0.2512, 0.7467], ["Rh", "2a", 0.0785, 0.253, 0.2523], ["Rh", "2a", 0.4343, 0.5272, 0.2528], ["Rh", "2a", 0.4342, 0.5279, 0.7462], ["Ga", "2a", 0.4352, 0.7735, 0.0003]], "relaxed_in": "r²SCAN", "before_relaxation": {"source": "a calculated one from the Alexandria database", "space_group": "Pmma", "cell": {"a": 8.757, "b": 5.519, "c": 4.575}, "sites": [["V", "2a", 0, 0, 0], ["V", "2e", 0.25, 0, 0.3727], ["V", "2f", 0.25, 0.5, 0.3751], ["Rh", "4h", 0, 0.247, 0.5], ["Rh", "4k", 0.25, 0.2508, 0.8776], ["Ga", "2b", 0, 0.5, 0]]}}, "values": {"formation_energy_eV_per_atom": -0.503, "energy_above_hull_meV_per_atom": 31, "cohesive_energy_eV_per_atom": 5.33, "band_gap_eV": 0.0, "states_at_fermi_level_per_eV_per_atom": 0.47, "unenhanced_sommerfeld_coefficient_mJ_per_K2_per_mol_of_atoms": 1.11, "density_g_per_cm3": 9.68, "volume_Å3_per_atom": 13.6, "magnetic_order": "antiferromagnetic", "kind_of_order_is_decided_in_this_method": true, "net_moment_μB_per_formula_unit": 0.0, "dimensions_of_bonding": 3, "is_polar": true, "nearest_neighbours_Å": {"V–V": 2.55, "V–Rh": 2.57, "Rh–Ga": 2.58, "V–Ga": 2.6}, "neighbours": {"V1": "1 Ga at 2.60 Å, 8 Rh at 2.61 to 2.69 Å and 2 V at 2.75 and 2.83 Å", "V2": "5 V (3 at 2.55 to 2.83 and 2 at 3.27 to 3.32 Å) and 8 Rh at 2.60 to 2.65 Å", "V3": "3 V (1 at 2.55, 1 at 3.27 and 1 at 3.32 Å), 8 Rh at 2.57 to 2.67 Å and 2 Ga at 2.79 Å", "Rh1, Rh2, Rh3 and Rh4": "2 Ga at 2.58 to 2.70 Å, 6 V at 2.57 to 2.69 Å and 5 Rh at 2.75 to 3.02 Å", "Ga": "8 Rh at 2.58 to 2.70 Å and 3 V (1 at 2.60 and 2 at 2.79 Å)"}, "lowest_mixture_of_other_formulas": [{"formula": "V5Rh6Ga", "space_group": "Immm", "share_of_atoms": 0.75, "formation_energy_eV_per_atom": -0.504, "structure_is_from": "Alexandria"}, {"formula": "Rh2VGa", "space_group": "I4/mmm", "share_of_atoms": 0.25, "formation_energy_eV_per_atom": -0.622, "structure_is_from": "OQMD"}], "energy_above_that_mixture_meV_per_atom": 31}, "notes_on_the_results": {"notes": ["The crystal's structure is within 0.1 Å of space group Pmc2_1.", "The crystal's relaxation began in space group Pmma with 16 atoms in the primitive cell, and didn't keep that symmetry.", "Against the structure on which the magnetic orders were first compared, the lowest one's relaxation shifts atoms by up to 0.37 Å."]}, "run_times": {"relaxation_and_ground_state": ["The learned potential PET-OMat, first guess at the structure, which DFT may not use (16 atoms): 12 s on 4 vCPUs (AMD EPYC).", "r²SCAN single point, 2 runs (16 atoms): 9 s (144 k-points, light settings) and 13 s (48 k-points, spin-polarised) on 4 vCPUs (AMD EPYC).", "r²SCAN single point, 50 runs (spin-polarised): from 6 s (16 atoms, 144 k-points, light settings) to 95 s (32 atoms, 72 k-points, light settings) on 16 vCPUs, summing to 25 min.", "r²SCAN relaxation, 6 runs (spin-polarised): from 21 s (16 atoms, 180 k-points, 7 steps) to 5.9 min (32 atoms, 108 k-points, 7 steps) on 16 vCPUs, summing to 11 min.", "r²SCAN single point, 2 runs (16 atoms, 144 k-points, spin-polarised, light settings): 2.3 to 2.7 min each on 16 vCPUs (AMD EPYC).", "r²SCAN single point with band energies (32 atoms, 192 k-points, bands at 174 k-points, spin-polarised): 3.9 min on 16 vCPUs (AMD EPYC).", "Together these used 12 vCPU-hours."]}}